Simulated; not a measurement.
{"formula": "CsK3Au4", "space_group": "R-3m", "property": "band gap", "method": {"name": "HSE06, without phonons or spin–orbit coupling, but for the values that name the coupling", "program": "dft", "known_error": "In our tests HSE06 closed several narrow gaps, of up to 0.3 eV, and an optical one of 0.75 eV. A zero can also be false where the real crystal has a lower symmetry."}, "caution": "Some of these results are doubtful; see the notes after them.", "values": {"band_gap_eV": 0.0, "band_gap_with_spin_orbit_eV": 0.0}, "structure": {"cell": {"a": 5.662, "c": 28.257}, "sites": [["Cs", "3a", 0, 0, 0], ["K", "3b", 0, 0, 0.5], ["K", "6c", 0, 0, 0.2478], ["Au", "6c", 0, 0, 0.1286], ["Au", "6c", 0, 0, 0.3819]], "relaxed_in": "r²SCAN", "starting_structure": "a calculated one from the Alexandria database"}, "ground_state": {"method": "r²SCAN", "program": "dft", "energy_above_hull_meV_per_atom": 44, "band_gap_eV": 0.3, "band_gap_with_spin_orbit_eV": 0.27, "magnetic_order": "none"}, "notes_on_the_results": {"notes": ["HSE06's gap comes out well under the semilocal one, so its electrons may have settled in another state.", "The bands touch, cross or nearly do, so any gap is under 0.05 eV.", "The band edges aren't followed once the gap has closed, so how far the bands overlap or have crossed is unknown.", "When HSE06 is made self-consistent with spin–orbit coupling, any gap is still under 0.05 eV."]}, "run_times": {"this_property": ["HSE06 single point (8 atoms, 64 k-points): 18 s on 16 vCPUs (Intel Xeon).", "HSE06+SOC single point (8 atoms, 64 k-points): 2.9 min on 16 vCPUs (Intel Xeon).", "r²SCAN+SOC single point with band energies (8 atoms, 64 k-points, with a search for the band edges over many further k-points): 33 s on 16 vCPUs (Intel Xeon).", "Together these used 59 vCPU-minutes.", "Of these, the runs added for a study of the band edges with spin–orbit coupling (methods run: r²SCAN+SOC) used 8.8 vCPU-minutes.", "A calculation may also rest on runs that weren't added for it."]}}